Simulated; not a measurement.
{"molecule": "Ru(CO)3(NCMe)", "what": "The cross section and rate for the ionisation of (acetonitrile)tricarbonylruthenium by electrons, with its polarisability, in the gas", "formula": "C5H3NO3Ru", "ligands": {"CO": "carbonyl", "NCMe": "acetonitrile"}, "about": "Each species is calculated as one molecule in vacuum, in its lowest form found. Molecules are chosen to fill series, and some have never been made.", "series": ["The ions of M(CO)3(NCMe), in the gas", "The ions of Ru(CO)3L (L neutral), in the gas"], "method": {"structure": "The lowest form found of the neutral, a singlet, from starts that the learned potential OrbMol-v2 proposed. It was relaxed in ωB97X-D3(BJ), in PySCF.", "cross_section": "The binary-encounter-Bethe (BEB) model of Kim and Rudd (Phys. Rev. A 50, 3954), a formula with no fitted constant, on the binding and kinetic energies of Hartree–Fock orbitals from PySCF 2.15.1. Those are in def2-TZVP. The level with the largest share (97%) of the orbital that ωB97X-D3(BJ)'s ion lacks is moved to ωB97M-V's vertical ionisation energy, as is any that lies above that, and the others keep Hartree–Fock's energies, which are often too deep. The rates depend strongly on those levels, so they're rougher than the peak. It's the total over all the ions that a collision gives, but leaves out excitation followed by autoionisation. Orbitals of like energies are listed together. Atoms beyond Ne have that basis uncontracted, and SBKJC core potentials, after Huo and Kim (Chem. Phys. Lett. 319, 576). Ionisation from those cores is left out.", "on_G₀W₀'s_levels": "The same sum, on ωB97X-D3(BJ)'s orbitals in that basis, with their binding energies from PySCF's G₀W₀ (density-fitted, by analytic continuation), and with no level moved. Each estimates a band of the photoelectron spectrum, without spin–orbit coupling, though beyond about 20 eV a real band often breaks up into satellites. Levels that DFT puts deeper than 40 eV only keep DFT's energies, and are marked so. A level's make-up is Löwdin's, in the free atoms' orbitals.", "dipole_and_polarisability": "ωB97M-V without its VV10 term, in PySCF, with all electrons in x2c-TZVPPall and diffuse functions. The polarisability is the electronic part alone, from the dipole in small static fields."}, "checks_against_measurements": ["On 1 measured peak cross section of a transition metal's compound, BEB on Hartree–Fock's levels is off by 0.30 Å² (2.0%), but that is too few to judge. BEB on G₀W₀'s levels is off by 9.7%.", "The rates, and the cross sections away from the peak, aren't checked.", "On 23 measured first photoelectron bands of transition metals' compounds (mostly closed shells), G₀W₀ is off by a mean of 0.25 eV (2.6%) and at most 0.7 eV, which passes the limit of 5% that was set beforehand. Their deeper levels aren't checked.", "On 16 measured polarisabilities (of hydrides, halides, three metallocenes and OsO4), ωB97M-V is off by a mean of 0.31 Å³ (3.6%), which passes the limit of 6% that was set beforehand, as do its trends. It had no case like this one, so this counts as unchecked."], "vertical_ionisation_energy_eV": {"ωB97M-V": 7.15, "PBE0-D3(BJ)": 7.34, "r²SCAN-D4": 7.48, "B2GP-PLYP-D3(BJ)": 7.7}, "Hartree–Fock_orbitals_[binding_eV,kinetic_eV,electrons]": [[8.1, 55.2, 2], [8.2, 56.2, 2, "moved to the ionisation energy"], [9.3, 60.8, 2], [10.1, 60.2, 2], [14.5, 39.5, 4], [15.8, 54.5, 4], [16.5, 52.6, 6], [16.8, 50.6, 6], [17.4, 51.3, 2], [18.1, 27.0, 4], [18.6, 47.9, 2], [20.3, 47.0, 2], [21.0, 69.3, 4], [21.5, 61.9, 2], [29.3, 38.3, 2], [35.1, 60.9, 2], [40.0, 77.2, 6], [58.8, 59.3, 6], [86.2, 37.1, 2], [308.6, 436.0, 10], [425.4, 602.0, 2], [561.0, 794.4, 6]], "BEB_cross_section_Å²": {"8 eV": 0.164, "10 eV": 0.916, "12 eV": 1.93, "15 eV": 3.29, "20 eV": 6.45, "30 eV": 12.4, "50 eV": 17.9, "70 eV": 19.5, "100 eV": 19.7, "200 eV": 16.4, "500 eV": 10.1, "1000 eV": 6.23}, "its_peak": {"eV": 86, "Å²": 19.8}, "BEB_rate_coefficient_for_Maxwellian_electrons_m³_per_s": {"kT = 2 eV": {"value": 1e-15, "with_the_methods'_highest_and_lowest_ionisation_energies": [8.7e-16, 1e-15]}, "kT = 3 eV": {"value": 5.7e-15, "with_the_methods'_highest_and_lowest_ionisation_energies": [5e-15, 5.7e-15]}, "kT = 5 eV": {"value": 2.8e-14, "with_the_methods'_highest_and_lowest_ionisation_energies": [2.6e-14, 2.8e-14]}, "kT = 10 eV": {"value": 1.3e-13, "with_the_methods'_highest_and_lowest_ionisation_energies": [1.3e-13, 1.3e-13]}}, "on_G₀W₀'s_levels": {"G₀W₀_levels_[binding_eV,kinetic_eV,electrons,make-up]": [[7.2, 56.9, 2, "74% Ru 4d"], [7.4, 56.5, 2, "61% Ru 4d"], [8.0, 61.3, 2, "77% Ru 4d"], [8.9, 61.1, 2, "70% Ru 4d, 20% O 2p"], [13.5, 47.0, 2, "31% C 2p, 31% N 2p"], [13.8, 40.8, 2, "49% N 2p, 34% C 2p"], [13.9, 50.4, 2, "27% O 2p, 27% C 2p"], [14.0, 56.8, 2, "33% O 2p"], [14.8, 53.3, 8, "62% O 2p, 30% C 2p"], [15.1, 51.6, 6, "47% O 2p, 30% C 2p"], [16.4, 52.9, 2, "35% N 2p, 20% C 2p"], [17.1, 27.9, 4, "62% C 2p, 25% H 1s"], [18.0, 66.8, 4, "46% O 2p, 20% C 2s"], [18.2, 54.8, 2, "26% C 2p, 22% O 2p"], [18.5, 53.6, 2, "24% C 2s"], [26.0, 39.7, 2, "48% C 2s, 24% C 2p"], [30.0, 62.0, 2, "43% N 2s, 29% C 2s"], [33.7, 78.3, 6, "58% O 2s"], [52.0, 59.9, 4, "98% Ru 4p", "DFT's"], [52.7, 59.7, 2, "97% Ru 4p", "DFT's"], [75.7, 37.4, 2, "94% Ru 4s", "DFT's"], [282.2, 435.4, 10, "99% C 1s", "DFT's"], [394.0, 601.3, 2, "99% N 1s", "DFT's"], [524.4, 793.7, 6, "100% O 1s", "DFT's"]], "BEB_cross_section_Å²": {"8 eV": 0.273, "10 eV": 1.44, "12 eV": 2.63, "15 eV": 4.34, "20 eV": 8.79, "30 eV": 15.6, "50 eV": 21.5, "70 eV": 23.1, "100 eV": 23.0, "200 eV": 18.9, "500 eV": 11.5, "1000 eV": 7.06}, "its_peak": {"eV": 81, "Å²": 23.3}, "BEB_rate_coefficient_for_Maxwellian_electrons_m³_per_s": {"kT = 2 eV": 1.5e-15, "kT = 3 eV": 7.8e-15, "kT = 5 eV": 3.8e-14, "kT = 10 eV": 1.7e-13}, "agreement": "Its first level, at 7.16 eV, is within 1% of ωB97M-V's vertical ionisation energy without its spin–orbit shift. Its peak is 17% above that on Hartree–Fock's levels, and its rate at kT = 3 eV is 39% above theirs."}, "in_ωB97M-V": {"dipole_moment_D": 8.5, "mean_polarisability_Å³": 18.5}, "atoms_in_ωB97X-D3(BJ)_Å": "Ru 0.000 0.000 0.000; C -1.638 0.239 0.952; O -2.550 0.229 1.651; C 0.825 1.241 1.118; O 1.335 2.035 1.773; C 1.568 -1.087 0.056; O 2.423 -1.828 0.262; C -2.039 -2.712 -3.244; C -1.404 -1.874 -2.230; N -0.907 -1.220 -1.433; H -3.089 -2.414 -3.367; H -1.511 -2.598 -4.201; H -1.993 -3.764 -2.929", "run_times": ["ωB97X-D3(BJ) relaxations of a neutral species, with its vibrations, and its single points in four functionals and with spin–orbit coupling, and its ions at that structure, its Hartree–Fock orbitals and its dipole in small fields, in PySCF (13 atoms): 1,461 s on 8 vCPUs (Intel Xeon).", "ωB97X-D3(BJ) single points of a neutral and its cation, with the neutral's Hartree–Fock orbitals and G0W0 levels, in PySCF (13 atoms): 172 s on 8 vCPUs (Intel Xeon)."]}